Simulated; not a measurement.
{"formula": "Nb14S5", "space_group": "Pnma", "property": "relaxed structure and formation energy", "method": {"name": "r²SCAN", "program": "dft", "known_error": "On compounds other than oxides and halides in our tests, it missed measured formation enthalpies by 0.06 eV per atom and volumes by 1.6% on average. Its competing phases and elements may have used one too. Put on one zero, their energies agreed within 0.13 meV per atom in nine of ten, but about one magnetic run in fifty ended in another state."}, "notes": ["A learned potential took the relaxation's first steps, and DFT finished it. No distortion of lower symmetry was looked for, except any that an order of spins or orbitals brings, so the crystal may be unstable against one.", "The hull is built from a list of measured and predicted phases of these elements, in the same method. Most of those were relaxed by a learned potential and then loosely by DFT, which in a few left the potential's cell as it was.", "In our tests the cohesive energies of 22 transition metals missed by 0.4 eV per atom on average, and a compound carries its elements' errors in proportion.", "The states at the Fermi level are averaged over about 0.1 eV.", "A label such as Nb1 counts that element's sites, in the structure's order.", "The formation energy is relative to bcc Nb and orthorhombic S₈.", "Our list of phases has no other structure of this formula, so none was compared."], "structure": {"cell": {"a": 18.58, "b": 3.39, "c": 19.852}, "sites": [["Nb", "4c", 0.0079, 0.25, 0.2265], ["Nb", "4c", 0.102, 0.25, 0.3645], ["Nb", "4c", 0.1188, 0.25, 0.8333], ["Nb", "4c", 0.1385, 0.25, 0.5201], ["Nb", "4c", 0.1705, 0.25, 0.1516], ["Nb", "4c", 0.201, 0.25, 0.6779], ["Nb", "4c", 0.2553, 0.25, 0.2963], ["Nb", "4c", 0.2813, 0.25, 0.9195], ["Nb", "4c", 0.2986, 0.25, 0.5346], ["Nb", "4c", 0.3597, 0.25, 0.758], ["Nb", "4c", 0.43, 0.25, 0.1211], ["Nb", "4c", 0.4488, 0.25, 0.6155], ["Nb", "4c", 0.4502, 0.25, 0.4486], ["Nb", "4c", 0.4668, 0.25, 0.9558], ["S", "4c", 0.0966, 0.25, 0.034], ["S", "4c", 0.2892, 0.25, 0.0799], ["S", "4c", 0.3223, 0.25, 0.411], ["S", "4c", 0.3786, 0.25, 0.2386], ["S", "4c", 0.4857, 0.25, 0.8224]], "relaxed_in": "r²SCAN", "before_relaxation": {"source": "a measured one from the Crystallography Open Database", "space_group": "Pnma", "cell": {"a": 18.48, "b": 3.374, "c": 19.797}, "sites": [["Nb", "4c", 0.0084, 0.25, 0.226], ["Nb", "4c", 0.1028, 0.25, 0.365], ["Nb", "4c", 0.1168, 0.25, 0.8339], ["Nb", "4c", 0.1387, 0.25, 0.5191], ["Nb", "4c", 0.1716, 0.25, 0.1516], ["Nb", "4c", 0.1999, 0.25, 0.677], ["Nb", "4c", 0.2558, 0.25, 0.2953], ["Nb", "4c", 0.2808, 0.25, 0.9189], ["Nb", "4c", 0.2974, 0.25, 0.534], ["Nb", "4c", 0.3602, 0.25, 0.7577], ["Nb", "4c", 0.4293, 0.25, 0.121], ["Nb", "4c", 0.4472, 0.25, 0.6156], ["Nb", "4c", 0.4508, 0.25, 0.45], ["Nb", "4c", 0.4666, 0.25, 0.9556], ["S", "4c", 0.096, 0.25, 0.032], ["S", "4c", 0.29, 0.25, 0.079], ["S", "4c", 0.322, 0.25, 0.411], ["S", "4c", 0.38, 0.25, 0.24], ["S", "4c", 0.484, 0.25, 0.824]]}}, "values": {"formation_energy_eV_per_atom": -0.649, "energy_above_hull_meV_per_atom": 0, "cohesive_energy_eV_per_atom": 6.17, "band_gap_eV": 0.0, "states_at_fermi_level_per_eV_per_atom": 0.5, "unenhanced_sommerfeld_coefficient_mJ_per_K2_per_mol_of_atoms": 1.18, "density_g_per_cm3": 7.76, "volume_Å3_per_atom": 16.45, "magnetic_order": "none", "dimensions_of_bonding": 3, "is_polar": false, "nearest_neighbours_Å": {"Nb–S": 2.47}, "neighbours": {"Nb1": "3 S (1 at 2.50 and 2 at 2.55 Å) and 11 Nb at 2.89 to 3.39 Å", "Nb2, Nb4, Nb5, Nb7 and Nb12": "2 S at 2.47 to 2.71 Å and 12 Nb at 2.76 to 3.39 Å", "Nb3": "4 S (2 at 2.53 and 2 at 2.54 Å) and 11 Nb at 2.98 to 3.47 Å", "Nb6": "4 S (2 at 2.55 and 2 at 2.59 Å) and 12 Nb at 2.97 to 3.44 Å", "Nb8": "3 S (2 at 2.57 and 1 at 3.19 Å, the nearest two 83° apart) and 13 Nb at 2.96 to 3.52 Å", "Nb9": "5 S (1 at 2.49, 2 at 2.52 and 2 at 2.58 Å) and 10 Nb at 2.93 to 3.39 Å", "Nb10 and Nb14": "1 S at 2.67 Å and 13 Nb at 2.73 to 3.52 Å", "Nb11": "4 S (1 at 2.52, 2 at 2.57 and 1 at 2.74 Å) and 11 Nb at 2.92 to 3.39 Å", "Nb13": "4 S (1 at 2.49, 2 at 2.55 and 1 at 2.74 Å) and 10 Nb at 2.83 to 3.39 Å", "S1 and S5": "8 Nb at 2.49 to 2.74 Å", "S2": "9 Nb (8 at 2.47 to 2.74 and 1 at 3.19 Å)", "S3 and S4": "7 Nb at 2.49 to 2.59 Å"}, "lowest_mixture_of_other_formulas": [{"formula": "Nb21S8", "space_group": "I4/m", "share_of_atoms": 0.916, "formation_energy_eV_per_atom": -0.669, "structure_is_from": "the Materials Project"}, {"formula": "Nb7S", "space_group": "Cmcm", "share_of_atoms": 0.084, "formation_energy_eV_per_atom": -0.31, "structure_is_from": "our own calculations"}], "energy_above_that_mixture_meV_per_atom": -10}, "measured": ["Measured at an unlisted temperature: a = 18.480 Å, b = 3.374 Å and c = 19.797 Å (Chen et al., Inorganic Chemistry 12, 552, 1973; COD 4344205). The relaxed volume is 1.3% larger. In the measured cell, the relaxed fractional coordinates put every atom within 0.05 Å of its measured place.", "Measured: volume 16.24 Å³/atom (diffraction)."], "notes_on_the_results": {"notes": ["Through its 1 to 5 S, each Nb shares a face with 0 to 1 Nb, edges with 0 to 9 Nb, and corners with 7 to 19 Nb (Nb–S–Nb 63 to 144°).", "The relaxed crystal is itself among the listed phases, one from the Materials Project, and the Materials Project or the COD lists a sample in its space group.", "No lower state came from starting with parallel spins."]}, "run_times": {"relaxation_and_ground_state": ["The learned potential PET-MAD, first guess at the structure, which DFT may not use (76 atoms): 15 s on 4 vCPUs (AMD EPYC).", "r²SCAN single point, 5 runs (76 atoms): from 36 s (36 k-points, light settings) to 91 s (36 k-points, spin-polarised, light settings) on 16 vCPUs (AMD EPYC), summing to 5.6 min.", "r²SCAN relaxation (76 atoms, 36 k-points, 6 steps): 1.9 min on 16 vCPUs (AMD EPYC).", "r²SCAN single point with band energies (76 atoms, 40 k-points, bands at 74 k-points): 3.0 min on 16 vCPUs (AMD EPYC).", "Together these used 2.8 vCPU-hours."]}}